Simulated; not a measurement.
{"formula": "La4InSbS9", "space_group": "P4_12_12", "property": "relaxed structure and ground state", "method": {"name": "r²SCAN+rVV10", "program": "dft", "spin_orbit_shift_from": {"band gap": "r²SCAN+rVV10+SOC", "formation energy": "r²SCAN+rVV10+SOC"}, "in_general": "The crystal is relaxed with density functional theory in a plane-wave PAW code, using r²SCAN+rVV10, with spin. That is r²SCAN, a meta-GGA functional, with the nonlocal rVV10 term for dispersion forces. DFT starts from a learned potential's guess (PET-MAD or PET-OMat) where that lies near the starting structure, and from the starting structure too where the guess goes far. A few collinear magnetic orders are tried wherever a moment survives, and the relaxation keeps the starting symmetry unless such an order lowers it. All this is at 0 K, for perfectly ordered crystals, without zero-point energy, spin–orbit coupling or a Hubbard U."}, "structure": {"cell": {"a": 10.283, "c": 28.308}, "sites": [["La", "8b", 0.0021, 0.2318, 0.1993], ["La", "8b", 0.0104, 0.352, 0.0522], ["La", "8b", 0.0562, 0.729, 0.908], ["La", "8b", 0.0599, 0.2759, 0.9115], ["In", "8b", 0.0127, 0.7969, 0.0471], ["Sb", "8b", 0.007, 0.1378, 0.6938], ["S", "4a", 0.182, 0.182, 0], ["S", "4a", 0.809, 0.809, 0], ["S", "8b", 0.0022, 0.6054, 0.0987], ["S", "8b", 0.0029, 0.4965, 0.7179], ["S", "8b", 0.0057, 0.985, 0.1031], ["S", "8b", 0.0088, 0.1764, 0.7876], ["S", "8b", 0.0178, 0.8133, 0.8002], ["S", "8b", 0.1753, 0.7021, 0.6263], ["S", "8b", 0.189, 0.2989, 0.1275], ["S", "8b", 0.1939, 0.7952, 0.5041]], "relaxed_in": "r²SCAN+rVV10", "starting_structure": "a measured one from the Crystallography Open Database", "before_relaxation": {"space_group": "P4_12_12", "cell": {"a": 10.273, "c": 28.312}, "sites": [["La", "8b", 0.003, 0.2319, 0.1991], ["La", "8b", 0.0104, 0.3518, 0.0524], ["La", "8b", 0.0558, 0.729, 0.9082], ["La", "8b", 0.0597, 0.2759, 0.9116], ["In", "8b", 0.0129, 0.7966, 0.0472], ["Sb", "8b", 0.0072, 0.1386, 0.6942], ["S", "4a", 0.1834, 0.1834, 0], ["S", "4a", 0.8107, 0.8107, 0], ["S", "8b", 0.002, 0.6059, 0.0987], ["S", "8b", 0.0032, 0.4964, 0.7182], ["S", "8b", 0.0053, 0.986, 0.1022], ["S", "8b", 0.0075, 0.1763, 0.7883], ["S", "8b", 0.017, 0.8143, 0.8001], ["S", "8b", 0.1757, 0.7026, 0.6264], ["S", "8b", 0.1895, 0.2988, 0.1275], ["S", "8b", 0.194, 0.7945, 0.5035]]}}, "values": {"volume_Å3_per_atom": 24.94, "density_g_per_cm3": 4.8, "formation_energy_eV_per_atom": -1.896, "cohesive_energy_eV_per_atom": 5.23, "band_gap_eV": 2.59, "least_direct_gap_eV": 2.63, "formation_energy_with_spin_orbit_eV_per_atom": -1.895, "band_gap_with_spin_orbit_eV": 2.53, "magnetic_order": "none"}, "measured": ["The calculation began from the structure of COD 4117406 (Zhao et al., Journal of the American Chemical Society, 2012, doi:10.1021/ja2109008)."], "notes_on_the_results": {"notes": ["Relaxed La₄InSbS₉: space group P4_12_12, 120 atoms in the primitive cell, 24.94 Å³ per atom, 4.80 g/cm³", "Neighbours: La1 has 8 S (6 at 2.84 to 2.93 and 2 at 3.48 to 3.59 Å) [1 more S at 3.72 Å]. La2 has 7 S (6 at 2.85 to 2.93 and 1 at 3.63 Å) [1 more S at 3.74 Å]. La3 has 8 S (7 at 2.84 to 3.20 and 1 at 3.73 Å). La4 has 8 S (6 at 2.84 to 2.96 and 2 at 3.69 to 3.77 Å). In has 4 S at 2.45 to 2.50 Å [InS₄ tetrahedron, angles 104 to 115°]. Sb has 4 S at 2.45 to 2.86 Å [SbS₄, all to one side, with angles of 79 to 162°]. S1 has 4 La (2 at 2.89 and 2 at 2.96 Å). S2 has 2 In at 2.49 Å (112° apart) and 4 La (2 at 3.59 and 2 at 3.73 Å). S3 has 1 In at 2.46 Å and 3 La (1 at 2.92, 1 at 2.93 and 1 at 2.95 Å). S4, S8 and S9 have 4 La at 2.84 to 2.93 Å. S5 has 1 In at 2.50 Å, 1 Sb at 2.86 Å and 2 La at 2.91 and 2.96 Å. S6 has 2 Sb at 2.47 and 2.68 Å and 3 La (1 at 2.93, 1 at 3.63 and 1 at 3.69 Å). S7 has 1 Sb at 2.45 Å and 3 La (1 at 2.90, 1 at 2.93 and 1 at 3.20 Å). S10 has 1 In at 2.45 Å and 4 La (2 at 2.93 to 3.03 and 2 at 3.48 to 3.77 Å). The shortest La–Sb distance is 3.80 Å and Sb–Sb 3.82 Å.", "Formation energy: −1.896 eV per atom, from double hcp La (space group P6_3/mmc), fcc In (space group Fm-3m), rhombohedral Sb (space group R-3m) and orthorhombic S₈ (space group Fddd).", "Magnetism: no moments survive from a start with parallel spins.", "Band gap (r²SCAN+rVV10): 2.59 eV, indirect, from Γ to a point near k = (0.38, 0, 0). At their nearest, the two edges' k-points lie 0.23 Å⁻¹ apart. The least direct gap is 2.63 eV, at a point near k = (0.08, 0.08, 0). Here k is in the reciprocal axes of the conventional cell.", "Band gap in r²SCAN+rVV10, with spin–orbit coupling: 2.53 eV, against 2.59 eV without it. With it the least direct gap is 2.56 eV.", "In r²SCAN+rVV10 the coupling raises the formation energy by 0.001 eV per atom, to −1.895."]}, "run_times": {"this_calculation": ["The learned potential PET-MAD, first guess at the structure, which DFT may not use (120 atoms): 14 s on 4 vCPUs (Intel Xeon).", "r²SCAN+rVV10 single point, 3 runs (120 atoms): from 58 s (4 k-points) to 4.8 min (9 k-points, spin-polarised) on 16 vCPUs (AMD EPYC), summing to 8.0 min.", "r²SCAN+rVV10 relaxation (120 atoms, 9 k-points, 7 steps): 3.4 min on 16 vCPUs (AMD EPYC).", "r²SCAN+rVV10 single point with band energies, 3 runs (120 atoms, 9 k-points): from 3.6 min (bands at 12 k-points) to 14 min (bands at 13 k-points) on 16 vCPUs, summing to 27 min.", "r²SCAN+rVV10+SOC single point with band energies (120 atoms, 4 k-points, bands at 11 k-points): 25 min on 16 vCPUs (Intel Xeon).", "Together these used 17 vCPU-hours."]}}